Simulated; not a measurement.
{"formula": "CsTi5Se8", "space_group": "C2/m", "property": "Bader charges", "method": {"name": "r²SCAN, with Bader's analysis of the density", "program": "our DFT code", "known_error": "In our tests on over 100 crystals, our DFT code's and VASP's mean charges of an element differed by 0.01 e in the median, and by about 0.3 e at most, in perchlorates, where our DFT code's match a calculation with all the electrons."}, "notes": ["Sites are numbered by element in the order of the structure's list, and are given only where an element's atoms differ by 0.05 e or more.", "A Bader charge is not an oxidation state: in a salt it's usually smaller, and in an alloy it also counts how the atoms share the space.", "Our own script averages the atoms' charges, and gives any maximum of the density on a bond between two like atoms of a non-metal or metalloid to those atoms.", "Electrons between the atoms, as in an electride, count as an atom's unless the density has a maximum there.", "The remaining notes are on the crystal's structure and ground state.", "Without a U, r²SCAN can turn an insulating sulfide or selenide with moments into a metal, as r²SCAN did GaV₄S₈ in our tests, though most such metals had no gap in HSE06 either.", "r²SCAN can give a metal moments that are too large, or that the real one lacks, and can choose the wrong order."], "caution": "The crystal's structure or ground state is in some doubt; see the notes after the results.", "structure": {"cell": {"a": 19.173, "b": 3.677, "c": 9.28, "beta": 104.27}, "sites": [["Cs", "2a", 0, 0, 0], ["Ti", "2d", 0, 0.5, 0.5], ["Ti", "4i", 0.1563, 0, 0.4971], ["Ti", "4i", 0.2086, 0, 0.8503], ["Se", "4i", 0.0736, 0, 0.6692], ["Se", "4i", 0.2592, 0, 0.3379], ["Se", "4i", 0.336, 0, 0.0045], ["Se", "4i", 0.4104, 0, 0.6707]], "relaxed_in": "r²SCAN", "starting_structure": "a calculated one from the Materials Project"}, "values": {"mean_charges_e": {"Cs": 0.81, "Ti": 1.59, "Se": -1.09}, "charges_of_unlike_sites_e": {"Se1": -1.1, "Se2": -1.16, "Se3": -1.06, "Se4": -1.05}, "mean_basin_volumes_Å3": {"Cs": 32.9, "Ti": 10.4, "Se": 29.0}}, "ground_state": {"method": "r²SCAN", "program": "our DFT code", "energy_above_hull_meV_per_atom": 0, "magnetic_order": "antiferromagnetic", "kind_of_order_is_decided_in_this_method": false}, "notes_on_the_results": {"notes": ["The remaining notes are on the crystal's structure and ground state.", "The magnetic order is undecided, since the lowest states are too close to rank with confidence."]}, "run_times": {"this_property": ["Our DFT code, r²SCAN single point with Bader charges (28 atoms, 216 k-points, spin-polarised): 3.2 min on 16 vCPUs (AMD EPYC)."]}}